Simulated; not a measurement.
{"formula": "Mn2PtGa", "space_group": "P4/mmm", "property": "electric field gradients and quadrupole couplings", "method": {"name": "r²SCAN", "program": "dft", "known_error": "These runs use the DFT code's usual PAW data, as the ground state did."}, "notes": ["The gradients are for atoms at rest. Vzz is the tensor's principal value of largest size. A coupling is the size of eQVzz/h, for the isotope's tabulated quadrupole moment Q (Stone, IAEA, INDC(NDS)-0833, 2021).", "Spin–orbit coupling is left out, which can move the gradients at and beside Pt. In our tests it moved some heavy elements' by next to nothing, and Bi's in Bi₂Se₃ by over half.", "We haven't compared a gradient at Pt with measurement, so the known error doesn't cover it.", "The remaining notes are on the crystal's structure and ground state.", "r²SCAN can give a metal moments that are too large, or that the real one lacks, and can choose the wrong order.", "r²SCAN's large moments on Mn made several metals' volumes over 5% too large in our tests."], "caution": "Some of these results are doubtful; see the notes after them.", "values": {"sites": {"Mn": {"Vzz_1e21_V_per_m2": -3.01, "asymmetry": 0.76, "isotope": "55Mn", "quadrupole_coupling_size_MHz": 24.0, "highest_NQR_line_MHz": 6.61}, "Pt": {"Vzz_1e21_V_per_m2": -18.2, "asymmetry": 0.55, "Vzz_axis": "along c"}, "Ga": {"Vzz_1e21_V_per_m2": -2.96, "asymmetry": 0.0, "isotope": "69Ga", "quadrupole_coupling_size_MHz": 12.2, "highest_NQR_line_MHz": 6.12}}}, "structure": {"cell": {"a": 3.886, "c": 3.854}, "sites": [["Mn", "2e", 0, 0.5, 0.5], ["Pt", "1a", 0, 0, 0], ["Ga", "1c", 0.5, 0.5, 0]], "relaxed_in": "r²SCAN", "starting_structure": "a calculated one from the Alexandria database"}, "ground_state": {"method": "r²SCAN", "program": "dft", "energy_above_hull_meV_per_atom": 0, "magnetic_order": "antiferromagnetic"}, "notes_on_the_results": {"notes": ["By Löwdin's projections in the DFT code, Pt's d orbitals hold 9.02 electrons, and dxy + dx²−y² − (dxz + dyz)/2 − dz² is −0.07, with z along the axis of Vzz. These counts move charge from anions to cations, so they compare only between sites with like neighbours, and to about 0.03 electron. A positive imbalance makes Vzz more positive, but uneven p orbitals, which aren't counted, often outweigh it.", "The gradient at Pt is what is left of large parts that cancel.", "At Mn and Ga, a coarser mesh of k-points may change the gradient by up to a quarter, or by 0.04 × 10²¹ V/m² where it is small.", "The gradients are those of the magnetic state, whose order, uneven filling of the orbitals or slight distortion can give a site a gradient or an asymmetry that the structure's symmetry forbids. Where it makes a site's atoms differ, the largest is given. Vzz runs from −2.96 to −2.61 at Ga. An NQR line leaves out the hyperfine field of that order, which would split it.", "The remaining notes are on the crystal's structure and ground state.", "In its magnetic order, a distortion shifts atoms by up to 0.02 Å, which is averaged out in the structure that is given."]}, "run_times": {"this_property": ["r²SCAN single point with electric field gradients (16 atoms, 792 k-points, spin-polarised): 2.8 min on 16 vCPUs (Intel Xeon).", "r²SCAN single point with electric field gradients on a coarser k-mesh as a check (16 atoms, 400 k-points, spin-polarised): 1.9 min on 4 vCPUs (Intel Xeon).", "r²SCAN single point (16 atoms, 864 k-points, spin-polarised): 49 s on 16 vCPUs (AMD EPYC).", "Together these used 65 vCPU-minutes."]}}